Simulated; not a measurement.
{"formula": "Mg5CdO6", "space_group": "C2/m", "property": "point defect", "of": {"defect": "interstitial H"}, "method": {"name": "HSE06 supercell at one k-point, with the atoms held where r²SCAN left them after a search in PBEsol, and corrected for its size", "program": "VASP 6.6.1, with our DFT code for the band gap and the permittivities, and pydefect 0.10.1 for the correction", "known_error": "Hydrogen's levels were 0.09 eV from measured ones on average in eight semiconductors, though in wide gaps it came out deep where a shallow state is also seen."}, "notes": ["Charges from +1 to −1 were calculated, in a supercell of 96 atoms whose images lie 10.6 Å apart. There, at one mean-value k-point, away from Γ, VASP relaxed twelve defect structures with PBEsol, and then, with r²SCAN, the best at each charge that the defect held. A relaxation stops, often at its first step in the second functional, once it is predicted to gain under 4 meV more in the first or 8 meV in the second, and that gain is counted. One that runs out of steps may have up to 50 meV left. The size correction (after Kumagai and Oba) uses a static permittivity of 12.3 to 13.0 by axis.", "Only its likeliest places were calculated, so a lower one may have been missed. Only the nearest neighbours are listed, so longer bonds may be left out.", "The remaining notes are on the crystal's structure and ground state.", "The gap in r²SCAN is typically 20 to 30% too narrow, by our tests."], "caution": "Some of these results are doubtful; see the notes after them.", "values": {"host_band_gap_eV": 4.55, "stable_charges": [1, -1], "transition_levels": [{"charges": "+1/-1", "above_valence_band_eV": 3.97, "below_conduction_band_eV": 0.59}]}, "structure": {"cell": {"a": 5.284, "b": 9.145, "c": 5.275, "beta": 109.63}, "sites": [["Mg", "2a", 0, 0, 0], ["Mg", "4g", 0, 0.3331, 0], ["Mg", "4h", 0, 0.1675, 0.5], ["Cd", "2d", 0, 0.5, 0.5], ["O", "4i", 0.2371, 0, 0.7657], ["O", "8j", 0.2373, 0.1761, 0.2434]], "relaxed_in": "r²SCAN", "starting_structure": "a calculated one from the Alexandria database"}, "ground_state": {"method": "r²SCAN", "program": "our DFT code", "energy_above_hull_meV_per_atom": 55, "magnetic_order": "none"}, "notes_on_the_results": {"notes": ["VASP then ran HSE06 on three of the defect's structures and on the perfect cell, with the atoms held. Those are the states that were stable in r²SCAN or might become so, and the hybrid hasn't tested any other charge. The valence-band top is the perfect cell's highest level, moved by r²SCAN's step from its k-point to the true top, and the gap of 4.6 eV is HSE06's by our DFT code.", "As the Fermi level rises through the gap, the defect's charge goes from +1 to −1. (+1/−1) lies 3.97 eV above the valence-band top and 0.59 eV below the conduction-band bottom. It takes more than one electron at once (negative U), and there the charge 0 lies 0.56 eV higher by a hydrogen-like estimate.", "Counting from the valence-band top, the study from r²SCAN's energies, in the same gap, has (+1/−1) at 3.93 eV.", "At a charge of +1, it has 1 O at 0.97 Å. At a charge of −1, it has 3 Mg at 1.81 to 1.85 Å, 1 Cd at 1.81 Å and 2 O at 2.09 to 2.18 Å.", "HSE06 often makes so wide a gap too narrow, by a few tenths of an eV or, in the widest, by over 2 eV, so levels may lie further from one edge or both than is given, and one just inside the true gap may be missed."]}, "run_times": {"this_property": ["Our DFT code, r²SCAN single point (12 atoms, 100 k-points): 6 s on 4 vCPUs (AMD EPYC).", "Our DFT code, HSE06 single point with band energies (12 atoms, 36 k-points, bands at 1 k-point): 17 s on 16 vCPUs (AMD EPYC).", "Our DFT code, r²SCAN single point with band energies (12 atoms, 180 k-points, bands at 4 k-points): 9 s on 4 vCPUs (AMD EPYC).", "Our DFT code, r²SCAN DFPT Γ-point phonons, permittivity and Born charges with their ground state (12 atoms, 100 k-points, further k-points of its own for the field's response): 24 s on 16 vCPUs (AMD EPYC).", "pydefect, finite-size charge corrections, 14 runs: 2 to 3 s each on 4 vCPUs, summing to 34 s.", "Its runs, timed or not, include those on the perfect crystal, and the semilocal search for the defect's structures."]}}